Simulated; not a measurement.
{"formula": "Ba2ReO5", "space_group": "Pnma", "property": "phonon spectrum", "method": {"name": "harmonic phonons by finite displacements in r²SCAN", "program": "The DFT code for the forces and phonopy 4.13 for the interpolation, with our own scripts for the force constants and sums", "known_error": "In our tests of r²SCAN on magnetic insulators, mostly with a U, the highest optical frequency at Γ, without any longitudinal shift, was typically 1% from the measured one and at worst 35% (17 crystals), and the entropy, which lacks the spins' part, up to 22% too low (4)."}, "notes": ["The force constants are from frozen waves at 8 distinct wavevectors, on a superlattice that is at least 11 Å across. The softest waves were calculated again with more k-points.", "The sums over the modes are given whether or not the crystal survives to each temperature, and leave out anharmonicity, thermal expansion and the spins' part.", "An instability between the calculated wavevectors could be missed, as could a weak one to a uniform strain.", "The Debye temperature is that of a Debye spectrum with the same mean frequency, and can lie far from the usual one, which rests on the sound waves.", "The dispersion's lines are in the reciprocal axes of the conventional cell, and run from Γ up to the wave that doubles the primitive cell. A point with * is interpolated, which is least sure for the lowest branches, and can make a real mode imaginary. Without the LO–TO splitting, its longitudinal modes may be too low at ζ = 0, and any interpolated point is less sure. Only the lowest and the highest modes are listed, and … stands for the rest.", "Wavevectors q are in the reciprocal axes of the conventional cell.", "The values leave out spin–orbit coupling.", "The remaining notes are on the crystal's structure and ground state.", "The magnetic orders were compared without spin–orbit coupling, which is strong on Re, and can change which is lowest.", "r²SCAN can choose the wrong magnetic order, or give one to a crystal that really has none."], "caution": "Some of these results are doubtful; see the notes after them.", "structure": {"cell": {"a": 7.31, "b": 5.817, "c": 11.452}, "sites": [["Ba", "4c", 0.0315, 0.25, 0.2106], ["Ba", "4c", 0.3313, 0.25, 0.9224], ["Re", "4c", 0.3261, 0.25, 0.5646], ["O", "4a", 0, 0, 0], ["O", "4c", 0.226, 0.25, 0.4123], ["O", "4c", 0.4765, 0.25, 0.69], ["O", "8d", 0.1702, 0.0139, 0.6167]], "relaxed_in": "r²SCAN", "starting_structure": "a measured one from the Crystallography Open Database"}, "values": {"has_imaginary_modes": false, "highest_frequency_cm-1": 799, "optical_frequencies_at_gamma_cm-1": [40, 42, 48, 53, 57, 65, 67, 76, 77, 82, 83, 84, 86, 93, 97, 98, 99, 100, 104, 106, 107, 109, 111, 112, 119, 120, 122, 125, 127, 128, 134, 134, 137, 145, 146, 148, 148, 167, 168, 176, 180, 183, 196, 221, 243, 252, 253, 256, 257, 260, 263, 286, 299, 308, 322, 324, 325, 328, 334, 354, 356, 357, 370, 371, 376, 390, 393, 396, 400, 406, 406, 440, 442, 527, 529, 542, 546, 566, 571, 600, 616, 620, 621, 631, 633, 645, 667, 670, 678, 742, 756, 777, 799], "frequencies_at_zone_boundary_cm-1": {"q = (0, 0, 1/2)": [29, 29, 33, 33, 46, 46, 59, 59, 69, 69, 74, 74, 78, 78, 85, 85, 95, 95, 98, 98, 100, 100, 105, 105, 114, 114, 114, 114, 122, 122, 124, 124, 127, 127, 134, 134, 147, 147, 152, 152, 168, 168, 171, 171, 193, 193, 234, 234, 254, 254, 259, 259, 264, 264, 290, 290, 315, 315, 327, 327, 328, 328, 357, 357, 363, 363, 375, 375, 387, 387, 402, 402, 403, 403, 443, 443, 528, 528, 544, 544, 568, 568, 618, 618, 621, 621, 632, 632, 633, 633, 684, 684, 748, 748, 789, 789], "q = (1/2, 0, 0)": [40, 40, 50, 50, 64, 64, 65, 65, 74, 74, 80, 80, 81, 81, 88, 88, 88, 88, 98, 98, 100, 100, 105, 105, 108, 108, 110, 110, 119, 119, 120, 120, 129, 129, 133, 133, 149, 149, 157, 157, 164, 164, 175, 175, 197, 197, 244, 244, 252, 252, 260, 260, 266, 266, 286, 286, 314, 314, 326, 326, 356, 356, 360, 360, 366, 366, 374, 374, 383, 383, 395, 395, 401, 401, 440, 440, 531, 531, 544, 544, 582, 582, 608, 608, 616, 616, 633, 633, 646, 646, 682, 682, 762, 762, 768, 768], "q = (1/2, 0, 1/2)": [42, 42, 52, 52, 60, 60, 62, 62, 76, 76, 76, 76, 80, 80, 91, 91, 93, 93, 96, 96, 100, 100, 101, 101, 104, 104, 112, 112, 112, 112, 124, 124, 130, 130, 133, 133, 148, 148, 157, 157, 164, 164, 187, 187, 190, 190, 250, 250, 253, 253, 258, 258, 264, 264, 282, 282, 313, 313, 328, 328, 354, 354, 359, 359, 368, 368, 374, 374, 387, 387, 391, 391, 401, 401, 441, 441, 531, 531, 544, 544, 586, 586, 604, 604, 616, 616, 633, 633, 640, 640, 689, 689, 756, 756, 772, 772], "q = (0, 1/2, 1/2)": [43, 43, 59, 59, 61, 61, 64, 64, 67, 67, 80, 80, 82, 82, 87, 87, 90, 90, 99, 99, 104, 104, 110, 110, 116, 116, 118, 118, 123, 123, 127, 127, 134, 134, 146, 146, 154, 154, 155, 155, 201, 201, 217, 217, 223, 223, 229, 229, 239, 239, 257, 257, 288, 288, 300, 300, 302, 302, 315, 315, 345, 345, 353, 353, 360, 360, 372, 372, 397, 397, 402, 402, 429, 429, 438, 438, 546, 546, 547, 547, 578, 578, 585, 585, 633, 633, 650, 650, 659, 659, 704, 704, 751, 751, 762, 762], "q = (0, 1/2, 0)": [50, 50, 56, 56, 60, 60, 64, 64, 70, 70, 77, 77, 81, 81, 89, 89, 98, 98, 98, 98, 104, 104, 104, 104, 116, 116, 120, 120, 122, 122, 127, 127, 137, 137, 143, 143, 153, 153, 156, 156, 200, 200, 216, 216, 218, 218, 232, 232, 244, 244, 257, 257, 290, 290, 292, 292, 304, 304, 317, 317, 345, 345, 353, 353, 360, 360, 372, 372, 392, 392, 408, 408, 432, 432, 434, 434, 545, 545, 551, 551, 571, 571, 589, 589, 631, 631, 648, 648, 670, 670, 698, 698, 752, 752, 762, 762], "q = (1/2, 1/2, 1/2)": [62, 62, 62, 62, 75, 75, 75, 75, 76, 76, 76, 76, 86, 86, 86, 86, 93, 93, 93, 93, 106, 106, 106, 106, 117, 117, 117, 117, 123, 123, 123, 123, 143, 143, 143, 143, 150, 150, 150, 150, 206, 206, 206, 206, 223, 223, 223, 223, 245, 245, 245, 245, 294, 294, 294, 294, 298, 298, 298, 298, 350, 350, 350, 350, 366, 366, 366, 366, 405, 405, 405, 405, 430, 430, 430, 430, 540, 540, 540, 540, 585, 585, 585, 585, 648, 648, 648, 648, 679, 679, 679, 679, 758, 758, 758, 758], "q = (1/2, 1/2, 0)": [64, 64, 64, 64, 74, 74, 74, 74, 79, 79, 79, 79, 88, 88, 88, 88, 90, 90, 90, 90, 109, 109, 109, 109, 114, 114, 114, 114, 122, 122, 122, 122, 143, 143, 143, 143, 152, 152, 152, 152, 208, 208, 208, 208, 223, 223, 223, 223, 242, 242, 242, 242, 293, 293, 293, 293, 298, 298, 298, 298, 350, 350, 350, 350, 366, 366, 366, 366, 407, 407, 407, 407, 429, 429, 429, 429, 540, 540, 540, 540, 585, 585, 585, 585, 652, 652, 652, 652, 675, 675, 675, 675, 758, 758, 758, 758]}, "dispersion_cm-1": {"(ζ, 0, 0)": {"ζ = 0": [0, 0, 0, 40, 42, 48, 53, 57, 65, 67, 76, 77, 82, 83, 84, 86, 93, "…", 678, 742, 756, 777, 799], "ζ = 1/4*": [24, 26, 46, 50, 50, 57, 59, 61, 66, 70, 71, 79, 81, 82, 83, "…", 681, 748, 758, 772, 789], "ζ = 1/2": [40, 40, 50, 50, 64, 64, 65, 65, 74, 74, 80, 80, 81, 81, 88, 88, 88, 88, 98, 98, 100, 100, 105, 105, 108, 108, 110, 110, 119, 119, "…", 633, 633, 646, 646, 682, 682, 763, 763, 768, 768]}, "(0, ζ, 0)": {"ζ = 0": [0, 0, 0, 40, 42, 48, 53, 57, 65, 67, 76, 77, 82, 83, 84, 86, 93, "…", 678, 742, 756, 777, 799], "ζ = 1/4*": [33, 35, 41, 47, 52, 60, 65, 66, 69, 73, 74, 77, 83, 88, 89, "…", 687, 745, 756, 767, 787], "ζ = 1/2": [50, 50, 56, 56, 60, 60, 64, 64, 70, 70, 77, 77, 81, 81, 89, 89, 98, 98, 98, 98, 104, 104, 104, 104, 116, 116, 120, 120, 122, 122, "…", 648, 648, 670, 670, 698, 698, 752, 752, 762, 762]}, "(0, 0, ζ)": {"ζ = 0": [0, 0, 0, 40, 42, 48, 53, 57, 65, 67, 76, 77, 82, 83, 84, 86, 93, "…", 678, 742, 756, 777, 799], "ζ = 1/4*": [16, 17, 32, 38, 43, 45, 52, 61, 66, 67, 74, 76, 81, 82, 89, "…", 686, 743, 754, 781, 796], "ζ = 1/2": [29, 29, 33, 33, 46, 46, 59, 59, 69, 69, 74, 74, 78, 78, 85, 85, 95, 95, 97, 97, 100, 100, 105, 105, 114, 114, 114, 114, 122, 122, "…", 632, 632, 633, 633, 684, 684, 748, 748, 789, 789]}}, "density_of_states": {"bin_width_cm-1": 40, "percent_of_modes": [1, 11, 18, 12, 4, 5, 5, 7, 5, 7, 5, 1, 0, 4, 3, 4, 3, 2, 2, 2]}, "mean_frequency_cm-1": 291, "mean_frequency_by_element_cm-1": {"Ba": 98, "Re": 187, "O": 390}, "debye_temperature_of_the_mean_frequency_K": 559, "widest_gap_cm-1": 84, "branch_groups": [{"branches": 76, "range_cm-1": [0, 443], "kinetic_energy_percent": {"O": 54, "Ba": 32, "Re": 15}}, {"branches": 4, "range_cm-1": [527, 553], "kinetic_energy_percent": {"O": 99}}, {"branches": 12, "range_cm-1": [566, 704], "kinetic_energy_percent": {"O": 94}}, {"branches": 4, "range_cm-1": [742, 799], "kinetic_energy_percent": {"O": 96}}], "zero_point_energy_meV_per_atom": 54.2, "vibrational_free_energy_meV_per_atom": {"50 K": 54, "100 K": 51, "200 K": 36, "298 K": 13, "600 K": -97, "1000 K": -299}, "vibrational_entropy_J_per_K_mol_atoms": {"50 K": 3.1, "100 K": 9.0, "200 K": 18.9, "298 K": 26.5, "600 K": 42.0, "1000 K": 54.3}, "isochoric_heat_capacity_J_per_K_mol_atoms": {"50 K": 5.9, "100 K": 11.3, "200 K": 17.3, "298 K": 20.4, "600 K": 23.5, "1000 K": 24.4}, "isochoric_specific_heat_at_298_K_J_per_g_K": 0.302, "mean_on_site_force_constant_N_per_m": {"Ba": 92, "Re": 657, "O": 180}, "rms_displacement_along_one_axis_at_298_K_Å": {"Ba": 0.092, "Re": 0.067, "O": 0.108}, "rms_displacement_along_one_axis_at_0_K_Å": {"Ba": 0.038, "Re": 0.028, "O": 0.063}, "rms_displacement_by_axis_at_298_K_Å": {"Ba": {"a": 0.095, "b": 0.091, "c": 0.091}, "Re": {"a": 0.071, "b": 0.064, "c": 0.066}, "O": {"a": 0.107, "b": 0.112, "c": 0.105}}}, "ground_state": {"method": "r²SCAN", "program": "dft", "energy_above_hull_meV_per_atom": 0, "magnetic_order": "antiferromagnetic"}, "notes_on_the_results": {"notes": ["Those differ slightly, which adds to the error of any difference between the runs, and can by itself fail a check.", "With so small a gap the electrons are smeared by 0.15 eV, as a metal's are, which can put some of them across it.", "The band gap in r²SCAN is too small for Born charges, so the LO–TO splitting is left out near Γ, and the top of each band of modes may be too low. So may the highest frequency, and any gap between the bands may be too wide or not be real.", "The zone's boundary is listed only where a wave doubles the cell. The softest mode there has 51% of its kinetic energy on Ba, 35% on Re and 14% on O, and moves the atoms mostly along a.", "The forces are those of its calculated antiferromagnetic order at 0 K.", "The remaining notes are on the crystal's structure and ground state.", "Against the structure on which the magnetic orders were first compared, the lowest one's relaxation strains the crystal by up to 2.0% and shifts atoms by up to 0.07 Å.", "Without a U, the gap in r²SCAN of a compound with moments on an open d shell can be several times too narrow."]}, "run_times": {"this_property": ["r²SCAN single point, 132 runs (spin-polarised): from 50 s (32 atoms, 96 k-points) to 4.0 min (64 atoms, 48 k-points) on 16 vCPUs, summing to 5.6 h.", "r²SCAN single point, 15 runs (64 atoms, 128 k-points, spin-polarised): 70 to 95 min each on 16 vCPUs (AMD EPYC), summing to 20 h.", "phonopy, phonon spectrum and thermal properties from given force constants (32 atoms): 3 s on 4 vCPUs (AMD EPYC).", "phonopy, phonon density of states from given force constants (32 atoms): 2 s on 4 vCPUs (AMD EPYC).", "phonopy, phonon dispersion from given force constants (32 atoms): 2 s on 4 vCPUs (AMD EPYC).", "Together these used 409 vCPU-hours."]}}